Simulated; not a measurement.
{"material": "amorphous SiO₂/largely crystalline HfO₂ with an oxide layer of 75% B and 25% Lu", "family": "dipole layers between amorphous silica and largely crystalline hafnia", "design": {"dopant": "Lu", "codopant": "B", "share": 75}, "added_cations_1e14_per_cm2": {"B": 5.44, "Lu": 1.81}, "method": "Learned potentials made this structure. NEP89 quenched the two films, and PET-MAD relaxed them, and then, with every mass set to 25 u, melted the middle of the stack at 5000 K, held it at 3200 K for 4.5 ps, cooled it to 1400 K in 9 ps and then to 100 K, and relaxed it. r²SCAN at 500 eV (PAW, Γ point, dipole correction) then relaxed it for up to 12 steps, towards 0.12 eV/Å. Atoms tagged 0 stayed where the potentials put them, and those tagged 2 moved as one body. The undoped stacks' and crystalline oxides' values were calculated beforehand in the DFT code, with the same PAW files. A threshold shift is the vacuum step of a blank, which is the same stack with a layer of HfO₂, less this stack's.", "check_against_measurements": "This method missed its check: for six elements, differences between mean shifts were 0.32 V off, where 0.25 was allowed and predicting no change gives 0.44. That supports a large change's direction, and not its size. The other quantities are unchecked. No measured shift was compared for B. No measured shift was compared for Lu.", "limits": "There is no silicon channel, gate metal or fixed charge, and the layer was put at the interface by hand. The potentials have no explicit long-range electrostatics. PET-MAD's energies favour large dipoles more than r²SCAN's do, so it probably exaggerates differences between layers. The slab's free faces can set its gap. The melt's height is fixed by an assumed volume for each oxide, which the added thickness mostly repeats.", "note": "This is one small glass. Its step scatters from glass to glass by 0.6 to 1.2 V, depending on the layer, so only the mean of many is a prediction. A state's shares are as the DFT code divides it among the atoms, and another division would give other shares.", "zero_of_the_shifts": "The blank only adds HfO₂ to HfO₂, which should shift nothing, yet its vacuum step lies 0.26 ± 0.05 V from that of the stack with no layer, for an unknown cause. So the zero of these shifts is unsure by about that much, and those from the blank were mostly more negative than the measured ones. This layer's mean shift is negative from the blank and positive from the stack with no layer, so the calculation doesn't show which way it moves a threshold.", "threshold_shift_of_all_cells_V": {"mean": -0.133, "standard_error": 0.079, "cells": 128, "mean_from_the_stack_with_no_layer": 0.132}, "r2SCAN": {"vacuum_step_hafnia_less_silica_eV": -0.419, "slab_gap_eV": 4.138, "highest_filled_state_shares": {"O": 0.94, "Si": 0.0, "Hf": 0.06, "B": 0.0, "Lu": 0.0}, "lowest_empty_state_shares": {"O": 0.44, "Si": 0.04, "Hf": 0.51, "B": 0.01, "Lu": 0.0}, "threshold_shift_V": -1.584, "largest_force_left_eV_per_angstrom": 0.091, "dopants": {"B": {"effective_coordination_number": 2.98, "oxygen_bond_angstrom": 1.372, "share_of_its_oxygens_on_Si": 0.69, "share_of_its_oxygens_on_Hf": 0.19}, "Lu": {"effective_coordination_number": 3.93, "oxygen_bond_angstrom": 2.119, "share_of_its_oxygens_on_Si": 0.86, "share_of_its_oxygens_on_Hf": 0.14}}, "Si_O_Si_bridges": 37, "oxygens_on_one_Si": 22, "O_O_bonds": 0}, "structure_from_the_learned_potentials": {"cell_angstrom": [10.5, 10.5, 30.0], "elements": "O O Si O Si Si Si O O O O Si O O O O O O O Si O Si O Si O Si Si O O Si O Si O O O O O Si O O Si O Si Si O O Si O O O O Si Si O O O Si O Si O O O O O O O O Si O Si Si O Hf O O Hf O Hf O O Hf O Hf O O O O O Hf Hf O O Hf O O O O Hf O O Hf O O O O O O O Hf Hf O O O O Hf O Hf O Hf Hf O O Hf Hf Hf O O Hf O O Hf O Hf O O O O Hf O Hf O O O O O B O O O O Lu O Lu O O B O B B O B O O B", "tags": "01110001101101101001010101101101101111000100010111111011000110001001110122111111122221211221121121211211112212212122222112221121222221112211212111111111111111111111", "positions_angstrom": [[1.367, 3.552, 9.518], [0.063, 5.32, 11.018], [6.906, 4.846, 10.012], [6.131, 5.356, 13.657], [2.68, 0.043, 7.723], [1.785, 3.06, 8.022], [7.221, 2.867, 6.407], [4.9, 9.552, 14.154], [8.808, 6.855, 12.596], [1.906, 1.447, 7.955], [5.999, 9.792, 11.744], [5.666, 8.775, 12.988], [5.672, 4.278, 9.11], [8.498, 9.009, 11.638], [4.881, 7.438, 12.556], [3.459, 10.0, 9.069], [4.07, 4.932, 12.053], [0.466, 3.497, 7.097], [2.461, 7.602, 9.049], [2.91, 5.894, 15.745], [6.526, 1.433, 6.006], [10.233, 8.458, 17.409], [8.234, 2.994, 7.759], [7.447, 10.124, 11.046], [9.153, 5.465, 7.029], [5.354, 5.887, 12.388], [0.978, 2.544, 16.989], [6.089, 9.77, 7.24], [10.318, 9.916, 14.439], [3.666, 2.319, 15.407], [8.081, 5.749, 9.348], [1.373, 8.91, 11.238], [1.25, 1.556, 13.932], [5.876, 3.805, 6.62], [4.848, 2.819, 16.372], [0.802, 7.574, 12.018], [6.261, 5.894, 11.05], [0.737, 3.839, 10.962], [10.291, 7.312, 8.342], [7.688, 7.738, 7.818], [4.943, 3.433, 7.931], [1.018, 3.335, 18.426], [8.811, 6.591, 8.15], [9.366, 3.856, 6.877], [3.839, 0.305, 6.576], [3.034, 8.69, 11.104], [5.399, 0.698, 6.972], [1.774, 3.75, 12.26], [7.974, 1.109, 11.407], [10.094, 2.724, 11.288], [9.842, 6.992, 17.876], [10.369, 6.296, 12.323], [8.497, 2.629, 11.693], [5.242, 8.067, 9.03], [7.589, 3.616, 10.805], [2.686, 5.29, 14.257], [3.756, 8.474, 9.601], [8.5, 3.417, 5.488], [6.584, 8.789, 8.407], [3.767, 2.955, 13.902], [10.375, 5.348, 13.63], [1.533, 9.385, 7.427], [3.312, 3.668, 7.72], [7.314, 9.8, 9.456], [6.101, 3.98, 17.974], [0.505, 9.265, 9.82], [5.182, 1.82, 8.162], [1.146, 0.009, 13.694], [8.533, 3.157, 13.242], [3.114, 4.214, 13.119], [1.046, 8.33, 8.606], [1.001, 10.189, 12.118], [8.424, 9.646, 22.978], [4.926, 0.582, 24.505], [4.748, 7.019, 20.087], [3.216, 3.199, 20.385], [1.988, 1.641, 20.368], [4.828, 5.749, 18.321], [8.338, 3.986, 21.007], [6.633, 9.254, 18.927], [8.324, 0.13, 19.212], [10.171, 5.514, 22.696], [1.419, 4.395, 22.982], [3.174, 0.258, 22.694], [3.172, 5.506, 22.687], [1.002, 0.97, 17.384], [10.174, 0.263, 22.686], [7.531, 0.712, 17.472], [1.263, 0.294, 19.252], [6.673, 6.982, 24.078], [1.421, 0.58, 24.506], [4.349, 5.574, 16.414], [5.114, 0.118, 19.33], [1.419, 3.022, 24.456], [1.333, 8.647, 17.19], [3.108, 7.336, 18.145], [4.918, 3.024, 24.46], [8.357, 5.274, 18.085], [3.171, 2.98, 22.5], [8.42, 6.84, 20.557], [6.706, 3.14, 20.129], [8.42, 5.834, 24.512], [1.345, 9.383, 20.828], [1.412, 4.226, 20.845], [3.226, 9.882, 18.988], [9.905, 1.26, 19.756], [10.172, 8.237, 22.499], [6.672, 8.235, 22.495], [6.688, 7.804, 20.348], [10.173, 6.984, 24.084], [4.923, 5.832, 24.501], [4.607, 2.014, 19.447], [10.174, 2.987, 22.498], [8.355, 3.316, 18.773], [3.174, 6.979, 24.075], [3.173, 8.232, 22.491], [10.174, 1.73, 24.08], [6.674, 0.263, 22.688], [6.674, 1.728, 24.084], [1.382, 5.435, 18.661], [8.45, 9.36, 20.849], [8.424, 0.581, 24.506], [1.423, 9.646, 22.977], [3.173, 1.729, 24.084], [10.097, 3.272, 20.212], [5.062, 4.171, 20.84], [8.422, 8.276, 24.452], [3.087, 8.208, 20.248], [4.922, 8.274, 24.449], [8.425, 3.022, 24.454], [4.922, 4.391, 22.981], [6.674, 5.51, 22.69], [8.423, 4.398, 22.984], [4.89, 9.476, 20.898], [6.882, 1.155, 20.144], [1.406, 6.976, 20.094], [1.425, 8.274, 24.45], [4.924, 9.645, 22.978], [7.169, 2.625, 16.162], [10.059, 7.862, 20.473], [1.425, 5.833, 24.508], [8.651, 0.862, 15.379], [6.668, 2.984, 22.503], [2.85, 7.545, 15.763], [6.749, 6.371, 18.71], [6.062, 3.136, 16.847], [8.214, 5.34, 16.191], [3.835, 0.72, 15.367], [10.045, 9.302, 18.844], [3.267, 4.694, 18.984], [8.079, 5.154, 14.191], [9.266, 9.252, 16.4], [0.067, 3.194, 14.096], [1.645, 5.514, 16.695], [10.03, 5.116, 19.312], [7.793, 1.407, 16.349], [7.162, 8.263, 13.479], [9.415, 10.215, 15.414], [8.172, 8.079, 12.567], [2.517, 9.716, 14.098], [2.457, 7.864, 17.027], [10.256, 3.072, 16.108], [2.335, 2.865, 16.12], [3.723, 10.151, 14.523]]}, "structure_after_r2SCAN": {"cell_angstrom": [10.5, 10.5, 30.0], "elements": "O O Si O Si Si Si O O O O Si O O O O O O O Si O Si O Si O Si Si O O Si O Si O O O O O Si O O Si O Si Si O O Si O O O O Si Si O O O Si O Si O O O O O O O O Si O Si Si O Hf O O Hf O Hf O O Hf O Hf O O O O O Hf Hf O O Hf O O O O Hf O O Hf O O O O O O O Hf Hf O O O O Hf O Hf O Hf Hf O O Hf Hf Hf O O Hf O O Hf O Hf O O O O Hf O Hf O O O O O B O O O O Lu O Lu O O B O B B O B O O B", "tags": "01110001101101101001010101101101101111000100010111111011000110001001110122111111122221211221121121211211112212212122222112221121222221112211212111111111111111111111", "positions_angstrom": [[1.367, 3.552, 9.518], [0.088, 5.334, 11.005], [6.9, 4.86, 10.016], [6.127, 5.34, 13.627], [2.68, 0.043, 7.723], [1.785, 3.06, 8.022], [7.221, 2.867, 6.407], [4.964, 9.548, 14.18], [8.821, 6.856, 12.535], [1.906, 1.447, 7.955], [6.017, 9.784, 11.748], [5.693, 8.767, 12.997], [5.672, 4.278, 9.11], [8.517, 9.032, 11.632], [4.886, 7.443, 12.563], [3.459, 10.0, 9.069], [4.069, 4.942, 12.015], [0.466, 3.497, 7.097], [2.461, 7.602, 9.049], [2.933, 5.889, 15.708], [6.526, 1.433, 6.006], [10.286, 8.44, 17.353], [8.234, 2.994, 7.759], [7.453, 10.134, 11.043], [9.153, 5.465, 7.029], [5.347, 5.894, 12.372], [1.054, 2.523, 16.96], [6.089, 9.77, 7.24], [10.395, 9.897, 14.383], [3.737, 2.336, 15.368], [8.081, 5.749, 9.348], [1.392, 8.92, 11.232], [1.3, 1.57, 13.918], [5.876, 3.805, 6.62], [4.963, 2.853, 16.255], [0.817, 7.594, 12.022], [6.253, 5.922, 11.032], [0.738, 3.843, 10.959], [10.291, 7.312, 8.342], [7.688, 7.738, 7.818], [4.943, 3.433, 7.931], [1.072, 3.309, 18.393], [8.811, 6.591, 8.15], [9.366, 3.856, 6.877], [3.839, 0.305, 6.576], [3.05, 8.685, 11.097], [5.399, 0.698, 6.972], [1.784, 3.738, 12.237], [7.968, 1.125, 11.391], [10.079, 2.744, 11.266], [9.893, 6.963, 17.782], [10.389, 6.31, 12.308], [8.488, 2.642, 11.69], [5.242, 8.067, 9.03], [7.576, 3.632, 10.808], [2.696, 5.276, 14.22], [3.756, 8.474, 9.601], [8.5, 3.417, 5.488], [6.584, 8.789, 8.407], [3.796, 2.947, 13.847], [10.382, 5.36, 13.611], [1.533, 9.385, 7.427], [3.312, 3.668, 7.72], [7.314, 9.8, 9.456], [6.172, 4.005, 17.896], [0.505, 9.265, 9.82], [5.182, 1.82, 8.162], [1.216, 0.024, 13.664], [8.532, 3.16, 13.232], [3.129, 4.207, 13.086], [1.046, 8.33, 8.606], [1.066, 10.224, 12.084], [8.475, 9.609, 22.923], [4.977, 0.544, 24.45], [4.806, 7.001, 20.053], [3.292, 3.192, 20.327], [2.145, 1.586, 20.255], [4.874, 5.755, 18.262], [8.383, 3.971, 20.954], [6.689, 9.262, 18.869], [8.402, 0.123, 19.178], [10.222, 5.477, 22.641], [1.47, 4.358, 22.927], [3.225, 0.221, 22.638], [3.223, 5.468, 22.632], [1.071, 0.945, 17.318], [10.225, 0.226, 22.63], [7.66, 0.711, 17.424], [1.344, 0.26, 19.189], [6.724, 6.944, 24.023], [1.472, 0.543, 24.451], [4.38, 5.569, 16.354], [5.185, 0.11, 19.281], [1.47, 2.985, 24.401], [1.391, 8.644, 17.182], [3.188, 7.335, 18.09], [4.969, 2.986, 24.405], [8.402, 5.288, 18.054], [3.222, 2.942, 22.445], [8.472, 6.82, 20.465], [6.748, 3.106, 20.081], [8.472, 5.796, 24.457], [1.394, 9.361, 20.763], [1.471, 4.179, 20.783], [3.309, 9.854, 18.925], [9.997, 1.239, 19.719], [10.223, 8.2, 22.444], [6.723, 8.198, 22.44], [6.743, 7.8, 20.284], [10.224, 6.947, 24.029], [4.974, 5.795, 24.446], [4.74, 2.029, 19.394], [10.225, 2.95, 22.443], [8.4, 3.306, 18.727], [3.224, 6.941, 24.02], [3.224, 8.194, 22.436], [10.225, 1.693, 24.025], [6.725, 0.225, 22.633], [6.725, 1.691, 24.028], [1.428, 5.409, 18.624], [8.502, 9.326, 20.795], [8.475, 0.543, 24.451], [1.474, 9.608, 22.922], [3.224, 1.691, 24.029], [10.133, 3.254, 20.165], [5.122, 4.171, 20.784], [8.473, 8.238, 24.396], [3.154, 8.193, 20.195], [4.973, 8.236, 24.394], [8.476, 2.985, 24.398], [4.973, 4.353, 22.926], [6.725, 5.473, 22.635], [8.474, 4.36, 22.928], [4.953, 9.459, 20.842], [6.965, 1.129, 20.113], [1.473, 6.957, 20.042], [1.476, 8.237, 24.395], [4.975, 9.607, 22.922], [7.274, 2.622, 16.119], [10.118, 7.831, 20.422], [1.476, 5.796, 24.452], [8.741, 0.855, 15.314], [6.719, 2.946, 22.448], [2.861, 7.537, 15.713], [6.79, 6.412, 18.617], [6.162, 3.156, 16.777], [8.243, 5.349, 16.152], [3.89, 0.735, 15.357], [10.081, 9.269, 18.785], [3.326, 4.677, 18.915], [8.088, 5.178, 14.16], [9.331, 9.226, 16.326], [0.086, 3.19, 14.082], [1.676, 5.502, 16.654], [10.082, 5.107, 19.278], [7.902, 1.409, 16.302], [7.19, 8.239, 13.461], [9.491, 10.198, 15.358], [8.192, 8.083, 12.539], [2.589, 9.738, 14.063], [2.511, 7.863, 16.99], [10.326, 3.055, 16.088], [2.422, 2.869, 16.115], [3.786, 10.166, 14.519]]}, "run_times": ["melt and quench of 2 cells with the learned potential PET-MAD, 64 runs (164 atoms): 1,990 to 3,538 s each on 4 vCPUs (AMD EPYC, Intel Xeon).", "r²SCAN relaxation, 128 runs (164 atoms): 103 to 1,039 s each on 16 vCPUs (AMD EPYC, Intel Xeon).", "HSE06 single point, 4 runs (164 atoms): 439 to 869 s each on 16 vCPUs (AMD EPYC, Intel Xeon)."]}